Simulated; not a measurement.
{"formula": "C11H11NO5Zn", "space_group": "P-1", "property": "effective masses", "method": {"name": "r²SCAN+rVV10 without spin–orbit coupling or phonons, as the bare bands' conductivity masses, averaged over each edge's carriers at 300 K", "program": "The DFT code and BoltzTraP2 26.3.1"}, "notes": ["A carrier's mass is the harmonic mean over directions.", "The distance to the next band is the least at one k-point, among the states within 0.1 eV of the edge.", "A density-of-states mass gives the effective density of states at 300 K, and can lie under the conductivity mass where a band isn't parabolic.", "Values are capped at 50 mₑ. A heavier mass is only rough, and the interpolation's noise can make it far too light.", "Coordinates of k are in the reciprocal axes of the conventional cell.", "The remaining notes are on the crystal's structure and ground state.", "The gap in r²SCAN+rVV10 is typically 20 to 30% too narrow, by our tests."], "caution": "Some of these results are doubtful; see the notes after them.", "values": {"electron_mass_mₑ": 24, "electron_masses_by_direction_mₑ": {"at 17° from a": 14, "at 20° from [1−11]": 20, "at 21° from the normal to the ab plane": "over 50"}, "electron_mass_within_layers_mₑ": 20, "electron_density_of_states_mass_mₑ": 12, "effective_density_of_conduction_states_at_300_K_per_cm3": 1e+21, "conduction_bottom_at": "zone-boundary point k = (0.5, 0.5, −0.5)", "distance_to_the_next_conduction_band_eV": 0.4, "hole_mass_mₑ": 12, "hole_masses_by_direction_mₑ": {"along [101]": 4.3, "at 2° from the normal to the ac plane": "over 50", "at 5° from [10−1]": "over 50"}, "hole_mass_within_layers_mₑ": 8.2, "hole_density_of_states_mass_mₑ": 12, "effective_density_of_valence_states_at_300_K_per_cm3": 1.1e+21, "valence_top_at": "zone-boundary point k = (0.5, 0, −0.5)", "distance_to_the_next_valence_band_eV": 0.0}, "structure": {"cell": {"a": 8.031, "b": 8.728, "c": 8.646, "alpha": 102.59, "beta": 99.77, "gamma": 98.69}, "sites": [["N", "2i", 0.1631, 0.4678, 0.1438], ["H", "2i", -0.009, 0.702, 0.7775], ["H", "2i", 0.0195, 0.5491, 0.3056], ["H", "2i", 0.0371, 0.2344, 0.0192], ["H", "2i", 0.2068, 0.2479, 0.1841], ["H", "2i", 0.2106, 0.9639, 0.067], ["H", "2i", 0.2364, 0.5493, 0.5988], ["H", "2i", 0.2458, 0.4207, 0.9248], ["H", "2i", 0.3171, 0.6219, 0.0484], ["H", "2i", 0.4105, 0.4628, 0.1019], ["H", "2i", 0.4692, -0.017, 0.2759], ["H", "2i", 0.4518, 0.7761, 0.5852], ["Zn", "2i", 0.0765, 0.8977, 0.3902], ["C", "2i", 0.0995, 0.3022, 0.1421], ["C", "2i", 0.1142, 0.5865, 0.237], ["C", "2i", 0.2006, 0.9731, 0.752], ["C", "2i", 0.2439, 0.2323, 0.5063], ["C", "2i", 0.2919, 0.4958, 0.0484], ["C", "2i", 0.3371, 0.9798, 0.0379], ["C", "2i", 0.3523, 0.5278, 0.5564], ["C", "2i", 0.3544, 0.9874, 0.8818], ["C", "2i", 0.3776, 0.3714, 0.5066], ["C", "2i", 0.4825, -0.0086, 0.1554], ["C", "2i", 0.4737, 0.6556, 0.5494], ["O", "2i", 0.0811, 0.0433, 0.7889], ["O", "2i", 0.1326, 0.259, 0.591], ["O", "2i", 0.1673, 0.7316, 0.2476], ["O", "2i", 0.2023, 0.8914, 0.6126], ["O", "2i", 0.2506, 0.0984, 0.4189]], "relaxed_in": "r²SCAN+rVV10", "starting_structure": "a measured one from the Crystallography Open Database"}, "ground_state": {"method": "r²SCAN+rVV10", "program": "dft", "energy_above_hull_meV_per_atom": 162, "magnetic_order": "none"}, "notes_on_the_results": {"notes": ["Electrons, whose edge lies at the zone-boundary point k = (0.5, 0.5, −0.5): 14.3 mₑ at 17° from a, 20.3 at 20° from [1−11] and 120 at 21° from the normal to the ab plane, with a harmonic mean of 23.5. Within the layers the mass runs from 16.5 mₑ at 2° from [110] to 26.7 at 11° from [101], with a harmonic mean of 20.4. Their density-of-states mass, with all bands and valleys, is 11.7 mₑ. At the edge's own wavevector, the next band lies 0.49 eV higher. Among the states within 0.1 eV of the edge, that vertical distance falls to about 0.40 eV.", "Holes, whose edge lies at the zone-boundary point k = (0.5, 0, −0.5): 4.26 mₑ along [101], 74 at 2° from the normal to the ac plane and 190 at 5° from [10−1], with a harmonic mean of 11.8. Within the layers the mass runs from 4.26 mₑ along [101] to 94 at 12° from [110], with a harmonic mean of 8.16, or 7.86 with the heavier counted as 50. Their density-of-states mass, with all bands and valleys, is 12.5 mₑ. At the edge's own wavevector, the next band lies 0.25 eV lower. Among the states within 0.1 eV of the edge, that vertical distance falls to zero.", "HSE06 puts the valence top at zone-boundary point k = (0, 0.5, −0.5), so the holes' masses may differ from these.", "The remaining notes are on the crystal's structure and ground state.", "Its volume ends 5% smaller than in the measured structure from which it began. The calculation leaves out thermal and zero-point expansion."], "on_the_method": {"known_error": "We have no test on bands as narrow as its electrons' and holes', whose masses depend strongly on the functional, and whose real carriers often hop as small polarons."}}, "run_times": {"this_property": ["r²SCAN+rVV10 single point with band energies, 5 runs (58 atoms, 18 k-points): from 9 s (bands at 1 k-point) to 81 s (bands at 320 k-points) on 16 vCPUs (AMD EPYC), summing to 3.6 min.", "BoltzTraP2, band interpolation and Boltzmann transport (58 atoms, 6 bands, 327 irreducible k-points): 3 s on 4 vCPUs (Intel Xeon).", "Together these used 58 vCPU-minutes."]}}